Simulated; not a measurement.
{"material": "amorphous SiO₂/largely crystalline HfO₂ with an oxide layer of 75% Sr and 25% V", "family": "dipole layers between amorphous silica and largely crystalline hafnia", "design": {"dopant": "V", "codopant": "Sr", "share": 75}, "added_cations_1e14_per_cm2": {"Sr": 5.44, "V": 1.81}, "method": "Learned potentials made this structure. NEP89 quenched the two films, and PET-MAD relaxed them, and then, with every mass set to 25 u, melted the middle of the stack at 5000 K, held it at 3200 K for 4.5 ps, cooled it to 1400 K in 9 ps and then to 100 K, and relaxed it. r²SCAN at 500 eV (PAW, Γ point, dipole correction) then relaxed it for up to 12 steps, towards 0.12 eV/Å. Atoms tagged 0 stayed where the potentials put them, and those tagged 2 moved as one body. The undoped stacks' and crystalline oxides' values were calculated beforehand in the DFT code, with the same PAW files. A threshold shift is the vacuum step of a blank, which is the same stack with a layer of HfO₂, less this stack's.", "check_against_measurements": "This method missed its check: for six elements, differences between mean shifts were 0.32 V off, where 0.25 was allowed and predicting no change gives 0.44. That supports a large change's direction, and not its size. The other quantities are unchecked. Measured with Sr alone, in other stacks: the most negative of five caps of unknown dose (Kirsch et al., Applied Physics Letters, 2008), whose shifts were 0.25 to 0.6 V in size (Sivasubramani et al., VLSI Symposium 2007). No measured shift was compared for V.", "limits": "There is no silicon channel, gate metal or fixed charge, and the layer was put at the interface by hand. The potentials have no explicit long-range electrostatics. PET-MAD's energies favour large dipoles more than r²SCAN's do, so it probably exaggerates differences between layers. The slab's free faces can set its gap. The melt's height is fixed by an assumed volume for each oxide, which the added thickness mostly repeats.", "note": "This is one small glass. Its step scatters from glass to glass by 0.6 to 1.2 V, depending on the layer, so only the mean of many is a prediction. A state's shares are as the DFT code divides it among the atoms, and another division would give other shares.", "zero_of_the_shifts": "The blank only adds HfO₂ to HfO₂, which should shift nothing, yet its vacuum step lies 0.26 ± 0.05 V from that of the stack with no layer, for an unknown cause. So the zero of these shifts is unsure by about that much, and those from the blank were mostly more negative than the measured ones.", "threshold_shift_of_all_cells_V": {"mean": -0.966, "standard_error": 0.083, "cells": 128, "mean_from_the_stack_with_no_layer": -0.702}, "r2SCAN": {"vacuum_step_hafnia_less_silica_eV": -1.651, "slab_gap_eV": 2.567, "highest_filled_state_shares": {"Si": 0.04, "O": 0.95, "Hf": 0.0, "Sr": 0.02, "V": 0.0}, "lowest_empty_state_shares": {"Si": 0.0, "O": 0.25, "Hf": 0.01, "Sr": 0.02, "V": 0.72}, "threshold_shift_V": 0.384, "largest_force_left_eV_per_angstrom": 0.101, "dopants": {"Sr": {"effective_coordination_number": 4.86, "oxygen_bond_angstrom": 2.539, "share_of_its_oxygens_on_Si": 0.52, "share_of_its_oxygens_on_Hf": 0.43}, "V": {"effective_coordination_number": 3.47, "oxygen_bond_angstrom": 1.709, "share_of_its_oxygens_on_Si": 0.0, "share_of_its_oxygens_on_Hf": 0.43}}, "Si_O_Si_bridges": 41, "oxygens_on_one_Si": 14, "O_O_bonds": 0}, "structure_from_the_learned_potentials": {"cell_angstrom": [10.5, 10.5, 29.0], "elements": "Si O Si O O O O O O Si O O Si O O O Si O O O Si O O O Si O O O O O Si O Si Si Si Si Si Si O O O O O Si Si O O O Si O O Si O Si Si O O Si O Si O O O O Si O O O O O Si O O O O Hf O O O O Hf O O Hf O Hf Hf O O O O O Hf O Hf O Hf O Hf Hf Hf O Hf O Hf O Hf O Hf O O Hf O O Hf O Hf O O O O O O Hf Hf Hf Hf O O O O Hf O O O O O O O O O Hf O O Sr O O O O O Sr O O V O O Sr Sr O Sr Sr V O", "tags": "1101011001111011100000001111101011110001110010010010100110011011100100011222211212221212111121121112121222112221121122111211122112222222111122121111111111111111111", "positions_angstrom": [[8.587, 4.468, 15.487], [2.671, 3.148, 14.427], [9.562, 9.841, 6.371], [0.206, 7.846, 11.931], [8.583, 8.67, 5.763], [2.067, 5.373, 11.706], [8.783, 9.384, 12.98], [3.155, 3.699, 7.927], [9.185, 4.072, 5.667], [3.624, 5.554, 11.31], [1.393, 7.931, 9.538], [1.858, 10.486, 9.883], [7.626, 7.619, 9.554], [2.905, 9.26, 7.659], [3.909, 8.699, 9.932], [4.192, 4.098, 11.733], [2.486, 9.173, 9.272], [1.441, 1.63, 7.362], [7.373, 2.01, 5.846], [2.531, 6.176, 7.376], [7.741, 3.559, 6.298], [5.068, 5.57, 7.656], [2.299, 7.861, 5.436], [6.284, 1.317, 8.118], [9.38, 7.899, 12.932], [1.274, 3.324, 9.723], [6.48, 8.339, 10.5], [6.003, 2.373, 12.623], [7.438, 8.228, 16.576], [8.574, 0.166, 7.388], [7.794, 5.497, 11.461], [7.752, 3.458, 7.953], [4.919, 8.36, 11.135], [7.13, 2.399, 9.071], [9.317, 3.278, 12.62], [7.18, 9.554, 17.454], [7.122, 0.737, 6.861], [2.515, 6.272, 5.759], [0.587, 4.054, 7.382], [9.833, 7.527, 14.442], [6.055, 3.181, 10.039], [3.596, 5.667, 9.72], [2.121, 0.061, 5.458], [1.067, 1.28, 5.793], [5.727, 3.556, 11.59], [4.037, 5.784, 5.282], [10.129, 0.573, 5.459], [9.19, 8.056, 9.839], [3.575, 5.255, 8.211], [0.416, 9.106, 6.883], [4.994, 9.464, 12.284], [7.108, 8.424, 6.462], [8.851, 4.092, 13.934], [5.492, 5.781, 6.096], [1.964, 9.177, 6.333], [7.546, 6.045, 9.943], [6.408, 4.975, 12.102], [1.657, 3.068, 8.098], [7.347, 8.009, 8.022], [0.93, 4.52, 10.892], [8.586, 4.076, 11.384], [6.373, 9.893, 6.303], [4.345, 6.928, 11.814], [0.05, 5.739, 10.245], [0.125, 7.395, 10.359], [0.985, 2.749, 5.084], [1.237, 5.369, 5.211], [8.171, 1.573, 9.96], [6.233, 7.219, 5.83], [6.572, 4.59, 5.77], [0.334, 4.105, 5.781], [8.41, 6.691, 12.355], [4.147, 1.439, 20.238], [2.412, 8.046, 22.095], [0.648, 3.112, 23.91], [4.16, 6.932, 22.382], [5.906, 5.525, 21.896], [9.293, 3.743, 18.593], [4.195, 9.44, 20.024], [7.665, 0.305, 23.847], [5.817, 0.208, 19.756], [4.156, 3.116, 23.909], [0.655, 0.303, 23.853], [4.154, 1.681, 22.384], [5.748, 7.368, 14.485], [0.66, 6.929, 22.389], [9.517, 5.402, 19.765], [7.652, 3.115, 23.906], [7.706, 6.33, 20.251], [7.898, 3.129, 16.126], [10.334, 8.676, 16.845], [2.356, 1.415, 18.449], [9.403, 4.265, 23.484], [0.49, 9.426, 19.839], [5.92, 5.483, 19.664], [2.399, 0.268, 21.899], [9.388, 0.189, 19.806], [6.727, 3.998, 18.729], [7.753, 2.413, 18.013], [2.402, 4.264, 23.484], [2.382, 10.478, 19.81], [5.904, 2.796, 22.089], [0.773, 7.968, 18.467], [4.153, 5.556, 23.85], [0.65, 1.678, 22.382], [4.167, 8.364, 23.91], [9.101, 7.113, 16.257], [9.597, 1.29, 18.168], [5.905, 4.266, 23.478], [7.66, 8.365, 23.908], [5.911, 8.049, 22.087], [4.132, 8.007, 18.465], [0.69, 6.713, 20.24], [9.403, 5.525, 21.903], [2.448, 5.309, 19.721], [7.836, 9.582, 19.004], [9.413, 9.517, 23.479], [9.414, 8.046, 22.095], [5.817, 1.636, 18.326], [7.612, 0.402, 16.689], [5.614, 9.506, 17.987], [0.665, 8.361, 23.916], [2.348, 3.95, 18.074], [3.998, 2.616, 18.486], [0.64, 2.719, 18.555], [7.656, 1.681, 22.378], [5.913, 9.514, 23.479], [7.528, 5.705, 15.726], [0.609, 1.459, 20.266], [5.908, 0.272, 21.896], [7.651, 5.557, 23.856], [7.66, 6.932, 22.383], [4.157, 0.305, 23.852], [2.402, 2.793, 22.098], [9.409, 0.271, 21.892], [2.397, 5.52, 21.9], [4.102, 6.739, 20.188], [2.437, 9.172, 18.228], [2.343, 6.63, 18.14], [0.93, 2.462, 16.377], [0.654, 5.554, 23.86], [2.412, 9.514, 23.484], [7.668, 1.388, 20.208], [9.402, 2.799, 22.09], [9.699, 0.139, 15.138], [4.208, 4.201, 19.76], [0.762, 4.188, 20.018], [5.62, 6.6, 18.028], [0.359, 3.553, 12.078], [2.168, 0.425, 14.853], [1.974, 5.091, 15.913], [9.682, 6.614, 18.187], [4.167, 7.839, 16.365], [2.387, 1.96, 15.555], [9.195, 1.702, 12.815], [3.941, 2.153, 16.436], [7.134, 0.304, 11.867], [10.482, 1.089, 10.613], [9.965, 5.15, 16.014], [5.469, 3.238, 14.803], [3.878, 9.133, 14.329], [5.497, 6.702, 15.944], [4.6, 5.287, 15.694]]}, "structure_after_r2SCAN": {"cell_angstrom": [10.5, 10.5, 29.0], "elements": "Si O Si O O O O O O Si O O Si O O O Si O O O Si O O O Si O O O O O Si O Si Si Si Si Si Si O O O O O Si Si O O O Si O O Si O Si Si O O Si O Si O O O O Si O O O O O Si O O O O Hf O O O O Hf O O Hf O Hf Hf O O O O O Hf O Hf O Hf O Hf Hf Hf O Hf O Hf O Hf O Hf O O Hf O O Hf O Hf O O O O O O Hf Hf Hf Hf O O O O Hf O O O O O O O O O Hf O O Sr O O O O O Sr O O V O O Sr Sr O Sr Sr V O", "tags": "1101011001111011100000001111101011110001110010010010100110011011100100011222211212221212111121121112121222112221121122111211122112222222111122121111111111111111111", "positions_angstrom": [[8.557, 4.008, 15.35], [2.75, 2.594, 14.266], [9.562, 9.841, 6.371], [0.253, 7.788, 11.888], [8.583, 8.67, 5.763], [2.096, 5.332, 11.729], [8.838, 9.131, 13.179], [3.155, 3.699, 7.927], [9.185, 4.072, 5.667], [3.648, 5.502, 11.31], [1.453, 7.886, 9.512], [1.944, 10.422, 9.922], [7.683, 7.55, 9.514], [2.905, 9.26, 7.659], [3.992, 8.632, 9.885], [4.22, 4.052, 11.735], [2.55, 9.125, 9.272], [1.441, 1.63, 7.362], [7.373, 2.01, 5.846], [2.531, 6.176, 7.376], [7.741, 3.559, 6.298], [5.068, 5.57, 7.656], [2.299, 7.861, 5.436], [6.284, 1.317, 8.118], [9.46, 7.683, 12.923], [1.284, 3.301, 9.725], [6.552, 8.227, 10.503], [6.06, 2.261, 12.476], [7.511, 7.742, 16.383], [8.574, 0.166, 7.388], [7.853, 5.378, 11.323], [7.752, 3.458, 7.953], [4.991, 8.296, 11.094], [7.125, 2.386, 9.055], [9.312, 3.12, 12.444], [7.247, 9.033, 17.293], [7.122, 0.737, 6.861], [2.515, 6.272, 5.759], [0.587, 4.054, 7.382], [9.978, 7.038, 14.316], [6.023, 3.19, 9.955], [3.598, 5.64, 9.726], [2.121, 0.061, 5.458], [1.067, 1.28, 5.793], [5.744, 3.495, 11.519], [4.037, 5.784, 5.282], [10.129, 0.573, 5.459], [9.242, 8.006, 9.79], [3.575, 5.255, 8.211], [0.416, 9.106, 6.883], [5.085, 9.376, 12.26], [7.108, 8.424, 6.462], [8.647, 3.774, 13.758], [5.492, 5.781, 6.096], [1.964, 9.177, 6.333], [7.614, 5.965, 9.821], [6.47, 4.898, 11.986], [1.657, 3.068, 8.098], [7.347, 8.009, 8.022], [0.953, 4.49, 10.901], [8.638, 3.958, 11.198], [6.373, 9.893, 6.303], [4.339, 6.898, 11.822], [0.11, 5.701, 10.204], [0.176, 7.352, 10.319], [0.985, 2.749, 5.084], [1.237, 5.369, 5.211], [8.141, 1.518, 9.923], [6.233, 7.219, 5.83], [6.572, 4.59, 5.77], [0.334, 4.105, 5.781], [8.491, 6.55, 12.222], [4.214, 0.919, 20.063], [2.453, 7.511, 21.9], [0.69, 2.578, 23.716], [4.202, 6.397, 22.187], [5.947, 4.991, 21.702], [9.156, 3.216, 18.522], [4.203, 8.916, 19.839], [7.706, -0.229, 23.652], [5.846, -0.382, 19.59], [4.198, 2.582, 23.714], [0.696, -0.232, 23.658], [4.195, 1.146, 22.189], [5.848, 6.935, 14.298], [0.702, 6.394, 22.194], [9.55, 4.898, 19.569], [7.693, 2.58, 23.712], [7.702, 5.697, 20.01], [7.947, 2.625, 15.963], [10.346, 8.226, 16.722], [2.437, 0.989, 18.282], [9.444, 3.73, 23.289], [0.536, 8.943, 19.661], [5.88, 4.938, 19.44], [2.44, -0.266, 21.704], [9.446, -0.292, 19.605], [6.304, 3.344, 18.312], [7.71, 1.854, 17.828], [2.444, 3.729, 23.289], [2.43, 10.014, 19.598], [5.945, 2.262, 21.894], [0.824, 7.491, 18.3], [4.194, 5.021, 23.655], [0.692, 1.144, 22.187], [4.208, 7.829, 23.716], [9.163, 6.638, 16.091], [9.66, 0.799, 17.946], [5.947, 3.731, 23.283], [7.701, 7.83, 23.713], [5.952, 7.514, 21.892], [4.155, 7.505, 18.252], [0.746, 6.213, 20.054], [9.445, 4.99, 21.708], [2.467, 4.823, 19.523], [7.94, 9.05, 18.822], [9.455, 8.982, 23.285], [9.455, 7.512, 21.9], [5.834, 0.953, 18.138], [7.638, -0.082, 16.569], [5.706, 8.903, 17.857], [0.706, 7.827, 23.721], [2.439, 3.49, 17.901], [4.182, 2.187, 18.373], [0.698, 2.221, 18.357], [7.697, 1.146, 22.183], [5.954, 8.979, 23.284], [7.516, 5.238, 15.679], [0.647, 0.968, 20.064], [5.949, -0.263, 21.702], [7.693, 5.023, 23.661], [7.701, 6.397, 22.188], [4.198, -0.229, 23.657], [2.443, 2.258, 21.904], [9.45, -0.263, 21.697], [2.438, 4.986, 21.706], [4.163, 6.225, 19.983], [2.471, 8.71, 18.03], [2.389, 6.161, 17.936], [0.977, 1.985, 16.211], [0.696, 5.019, 23.666], [2.453, 8.98, 23.289], [7.712, 0.886, 20.0], [9.444, 2.264, 21.895], [9.861, -0.196, 15.257], [4.178, 3.695, 19.745], [0.776, 3.693, 19.777], [5.617, 6.068, 17.824], [0.364, 3.581, 12.111], [2.268, -0.088, 14.824], [2.014, 4.584, 15.72], [9.767, 6.098, 17.991], [4.24, 7.4, 16.164], [2.488, 1.467, 15.456], [9.301, 1.535, 12.517], [4.03, 1.738, 16.317], [7.263, 0.154, 11.875], [10.503, 1.045, 10.375], [9.971, 4.635, 15.828], [5.508, 2.822, 14.695], [3.844, 8.589, 14.08], [5.553, 6.242, 15.73], [4.588, 4.88, 15.411]]}, "run_times": ["melt and quench of 2 cells with the learned potential PET-MAD, 64 runs (163 atoms): 2,560 to 5,248 s each on 4 vCPUs (AMD EPYC, Intel Xeon).", "r²SCAN relaxation, 128 runs (163 atoms): 107 to 1,574 s each on 16 vCPUs (AMD EPYC, Intel Xeon).", "HSE06 single point, 4 runs (163 atoms): 439 to 1,027 s each on 16 vCPUs (AMD EPYC, Intel Xeon)."]}